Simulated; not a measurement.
{"formula": "Cs5AgI4", "space_group": "I4/mmm", "property": "electric field gradients and quadrupole couplings", "method": {"name": "r²SCAN+rVV10", "program": "dft", "known_error": "In our tests on 74 crystals, 83 quadrupole couplings of various elements lay typically 10% from the measured ones, and within 25% four times in five, though small ones can be far off."}, "notes": ["The gradients are for atoms at rest. Vzz is the tensor's principal value of largest size. A coupling is the size of eQVzz/h, for the isotope's tabulated quadrupole moment Q (Stone, IAEA, INDC(NDS)-0833, 2021). A site's number counts its element's sites in the structure's order.", "Spin–orbit coupling is left out, which can move the gradients at and beside I. In our tests it moved some heavy elements' by next to nothing, and Bi's in Bi₂Se₃ by over half.", "The remaining notes are on the crystal's structure and ground state.", "r²SCAN+rVV10 puts Cu's and Ag's filled d levels too high, so such a compound's gap is typically 1 to 2 eV too narrow, and can close."], "structure": {"cell": {"a": 5.408, "c": 38.193}, "sites": [["Cs", "2a", 0, 0, 0], ["Cs", "4e", 0, 0, 0.2001], ["Cs", "4e", 0, 0, 0.4013], ["Ag", "2b", 0, 0, 0.5], ["I", "4e", 0, 0, 0.0999], ["I", "4e", 0, 0, 0.3007]], "relaxed_in": "r²SCAN+rVV10", "starting_structure": "a calculated one from the Alexandria database"}, "values": {"sites": {"Cs1": {"Vzz_1e21_V_per_m2": -3.02, "asymmetry": 0.0, "isotope": "133Cs", "quadrupole_coupling_size_MHz": 0.25, "highest_NQR_line_MHz": 0.054}, "Cs2": {"Vzz_1e21_V_per_m2": 0.22, "asymmetry": 0.0, "isotope": "133Cs", "quadrupole_coupling_size_MHz": 0.018, "highest_NQR_line_MHz": 0.004}, "Cs3": {"Vzz_1e21_V_per_m2": 1.43, "asymmetry": 0.0, "isotope": "133Cs", "quadrupole_coupling_size_MHz": 0.118, "highest_NQR_line_MHz": 0.025}, "Ag": {"Vzz_1e21_V_per_m2": 0.2, "asymmetry": 0.0}, "I1": {"Vzz_1e21_V_per_m2": 0.066, "asymmetry": 0.0, "Vzz_axis": "along c (towards a neighbouring Cs)", "isotope": "127I", "quadrupole_coupling_size_MHz": 1.1, "highest_NQR_line_MHz": 0.33}, "I2": {"Vzz_1e21_V_per_m2": 0.36, "asymmetry": 0.0, "Vzz_axis": "along c (towards a neighbouring Cs)", "isotope": "127I", "quadrupole_coupling_size_MHz": 5.91, "highest_NQR_line_MHz": 1.77}}}, "ground_state": {"method": "r²SCAN+rVV10", "program": "dft", "energy_above_hull_meV_per_atom": 83, "magnetic_order": "none"}, "notes_on_the_results": {"notes": ["By Löwdin's projections, I1's p orbital along the axis of Vzz holds 1.80 electrons, and the two across it 1.80 each on average; I2's p orbital along the axis of Vzz holds 1.80 electrons, and the two across it 1.80 each on average. These counts move charge from anions to cations, so they compare only between sites with like neighbours, and to about 0.03 electron. In our tests an imbalance of under 0.2 electron followed the gradient poorly."]}, "run_times": {"this_property": ["r²SCAN+rVV10 single point with electric field gradients (10 atoms, 81 k-points): 38 s on 4 vCPUs (Intel Xeon).", "r²SCAN+rVV10 single point (10 atoms, 81 k-points): 49 s on 4 vCPUs (Intel Xeon).", "Together these used 5.8 vCPU-minutes."]}}